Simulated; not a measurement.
{"formula": "VGa", "space_group": "P4/mmm", "property": "optical response and colour of a metal", "method": {"name": "r²SCAN", "program": "dft", "known_error": "In our tests on 21 metals, its reflectance near 633 nm missed the measured one by 4 percentage points in the median, but by 19 to 28 in copper, TiN and AuAl₂, and in an earlier test by 38 in VN."}, "notes": ["The spectrum is that of independent particles, without local fields or spin–orbit coupling. The free electrons' damping isn't calculated, but taken as 0.1 eV. The transitions between bands are smeared by 0.1 eV, and their lifetimes, which would smooth peaks and dips, are left out.", "A reflectance is a flat surface's at normal incidence, and the colour is that of its mirror reflection in daylight. They and ε are means over polarisations. The film is free-standing and has that mean ε, and the sunlight is AM1.5G. The sphere is far smaller than the wavelength, and a value for a range is a mean over photon energy.", "These are the figures of the magnetic order that is given, and can change much with that order. The plasma energy and colour can be far off if the moments are false.", "The lowest plasmon is taken as the first energy at which ε₁ rises through zero with an ε₂ under 2, or under 5 if that zero is sharp. The strongest peak of energy loss can lie far higher. Over 8 eV ε₁ often grazes zero, so the plasmon can be many eV wide, and another zero could have counted. Its energy hasn't been tested against measurement.", "The remaining notes are on the crystal's structure and ground state.", "r²SCAN can give a metal moments that are too large, or that the real one lacks, and can choose the wrong order.", "r²SCAN's large moments on V made several metals' volumes over 5% too large in our tests."], "caution": "The crystal's structure or ground state is in some doubt; see the notes after the results.", "structure": {"cell": {"a": 2.726, "c": 3.866}, "sites": [["V", "1a", 0, 0, 0], ["Ga", "1d", 0.5, 0.5, 0.5]], "relaxed_in": "r²SCAN", "starting_structure": "a calculated one from the Alexandria database"}, "values": {"unscreened_plasma_energy_of_free_electrons_eV": 4.47, "least_unscreened_plasma_energy_over_polarisations_eV": 4.14, "polarisation_of_plasmon_and_onset": "along c", "lowest_plasmon_eV": 16.04, "interband_onset_eV": null, "reflectance_percent": {"450 nm": 53, "550 nm": 50, "633 nm": 48, "650 nm": 48}, "permittivity_at_633_nm": {"ε1": 12, "ε2": 20}, "interband_ε2": {"0.5 eV": 8.4, "0.75 eV": 12, "1 eV": 12, "1.25 eV": 13, "1.5 eV": 14, "2 eV": 20, "3 eV": 17, "5 eV": 8.9}, "colour_CIELAB": {"L*": 76, "a*": 0, "b*": -3, "C*": 3}, "sunlight_absorbed_by_an_opaque_piece_percent": 50, "daylight_through_a_10_nm_film_percent": 20, "width_of_hyperbolic_range_eV": 0.0, "absorption_of_a_small_sphere_in_water_um2_per_um3": {"400 to 700 nm": 10, "700 to 1350 nm": 5.5}, "mean_interband_ε2_from_800_to_2500_nm": 12}, "ground_state": {"method": "r²SCAN", "program": "dft", "energy_above_hull_meV_per_atom": 0, "magnetic_order": "antiferromagnetic"}, "notes_on_the_results": {"notes": ["The free electrons' plasma energy is 4.47 eV (4.1 across c and 5.1 along c). The plasmon is given for light polarised along c, where the crystal conducts best. That polarisation's ε₁ first rises through zero at 1.18 eV, but with an ε₂ of 13 that is too damped to count as a plasmon. The lowest zero that is sharp, or has little loss, is the plasmon at 16.04 eV.", "Up to 8 eV, the mean ε₂ of the transitions between bands has local peaks of 22 at 2.7 eV and 15 at 5.6 eV. For light polarised along c, the ε₂ of the transitions between bands is already over 1 at 0.3 eV, the lowest energy that is looked at, so no onset is given. A clear window, in which it stays under 1 just above the plasmon, is looked for only where the plasmon lies under 5 eV.", "At 633 nm, depending on the polarisation, it reflects 51% across c and 43% along c, a contrast of 8 points.", "Between 0.5 and 5 eV, a small sphere of it in water absorbs with its most prominent peak at 4.85 eV, where its cross-section for each volume is 47 μm² per μm³ and ε is −1.8 + 10i for the polarisation that absorbs most. The sphere's plasmon needs ε₁ near −3.5 and a small ε₂.", "From 4.32 eV to 5.59 eV, ε₁ is negative for one polarisation and positive for another, and that is the widest of several such stretches. But to count as hyperbolic it has to be larger in size than ε₂ in both, and no such range is 0.05 eV wide. Within that stretch it comes nearest at 5.44 eV, where ε is 5.4 + 17i across c and −2.7 + 9.1i along c.", "The remaining notes are on the crystal's structure and ground state.", "Learned potentials relaxed some other structures of this formula and put them higher, and DFT didn't calculate them, so one may still be lower."]}, "run_times": {"this_property": ["r²SCAN single point with independent-particle optics (4 atoms, 3,456 k-points, 29 empty bands, spin-polarised): 10 min on 4 vCPUs (AMD EPYC)."]}}